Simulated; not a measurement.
{"formula": "SrTeSe2", "space_group": "Pmn2_1", "property": "effective masses", "method": {"name": "r²SCAN+rVV10 without spin–orbit coupling or phonons, as the bare bands' conductivity masses, averaged over each edge's carriers at 300 K", "program": "The DFT code and BoltzTraP2 26.3.1", "known_error": "In our tests against HSE06 with spin–orbit coupling, r²SCAN's mean masses were 8% off for the electrons of 12 semiconductors and 13% off for the holes of nine, which were mostly too light."}, "notes": ["A carrier's mass is the harmonic mean over directions.", "The distance to the next band is the least at one k-point, among the states within 0.1 eV of the edge.", "Spin–orbit coupling on its heavy atoms can change the masses markedly.", "Coordinates of k are in the reciprocal axes of the conventional cell.", "The remaining notes are on the crystal's structure and ground state.", "Without spin–orbit coupling, a narrow gap in r²SCAN+rVV10 of a compound of Sb, Te, Hg or Tl can be too wide as well as too narrow."], "values": {"electron_mass_mₑ": 0.53, "electron_masses_by_direction_mₑ": {"along c": 0.44, "along a": 0.5, "along b": 0.72}, "electron_density_of_states_mass_mₑ": 0.68, "effective_density_of_conduction_states_at_300_K_per_cm3": 1.4e+19, "conduction_bottom_at": "Γ", "distance_to_the_next_conduction_band_eV": 0.05, "hole_mass_mₑ": 0.61, "hole_masses_by_direction_mₑ": {"along a": 0.44, "along c": 0.45, "along b": 2.3}, "hole_density_of_states_mass_mₑ": 1.9, "effective_density_of_valence_states_at_300_K_per_cm3": 6.8e+19, "valence_top_at": "near k = (0, 0.26, 0.29)", "distance_to_the_next_valence_band_eV": 0.33}, "structure": {"cell": {"a": 7.893, "b": 4.602, "c": 6.924}, "sites": [["Sr", "2a", 0, 0.2269, 0], ["Te", "2a", 0, 0.5835, 0.4159], ["Se", "4b", 0.2365, 0.7428, 0.1664]], "relaxed_in": "r²SCAN+rVV10", "starting_structure": "a calculated one from the Alexandria database"}, "ground_state": {"method": "r²SCAN+rVV10", "program": "dft", "energy_above_hull_meV_per_atom": 71, "magnetic_order": "none"}, "run_times": {"this_property": ["r²SCAN+rVV10 single point with band energies, 2 runs (8 atoms, 90 k-points): 15 s (bands at 2 k-points) and 21 s (bands at 52 k-points) on 4 vCPUs (AMD EPYC).", "r²SCAN+rVV10 single point with band energies, 5 runs (8 atoms, 90 k-points): from 16 s (bands at 250 k-points) to 25 s (bands at 320 k-points) on 16 vCPUs (AMD EPYC), summing to 96 s.", "BoltzTraP2, band interpolation and Boltzmann transport (8 atoms, 4 bands, 778 irreducible k-points): 23 s on 4 vCPUs (Intel Xeon).", "Together these used 30 vCPU-minutes."]}}